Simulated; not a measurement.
{"formula": "ScCrPd6", "space_group": "P4/mmm", "property": "magnetic moments under pressure", "method": {"name": "r²SCAN, from cells of slightly less and more volume with the shape and atoms relaxed, at 0 K", "program": "dft", "known_error": "In our tests of r²SCAN on three strongly magnetic metals, the net moment's fall with pressure was within 12% of the measured one in two of them, but three times too small in YFe₂, and in 29 crystals whose d ln m/d ln V was 1 or more, another meta-GGA found no magnetic order in half, and typically differed by a factor of two in the rest."}, "notes": ["The remaining notes are on the crystal's structure and ground state.", "r²SCAN puts the magnetic metals Cr, Fe and Co too low in energy beside many of their compounds, so one that has been made can seem unstable, most of all where that element is among its competing phases.", "r²SCAN can give a metal moments that are too large, or that the real one lacks, and can choose the wrong order."], "values": {"log_moment_slope_with_log_volume": 0.55, "hydrostatic_bulk_modulus_GPa": 161}, "structure": {"cell": {"a": 3.929, "c": 7.911}, "sites": [["Sc", "1a", 0, 0, 0], ["Cr", "1b", 0, 0, 0.5], ["Pd", "1c", 0.5, 0.5, 0], ["Pd", "1d", 0.5, 0.5, 0.5], ["Pd", "4i", 0, 0.5, 0.254]], "relaxed_in": "r²SCAN", "starting_structure": "a calculated one from the Alexandria database"}, "ground_state": {"method": "r²SCAN", "program": "dft", "energy_above_hull_meV_per_atom": 14, "magnetic_order": "antiferromagnetic"}, "notes_on_the_results": {"notes": ["With 2% less and more volume (steps of 0.02 in ln V), and the shape and atoms relaxed, in the same magnetic order, the pressure changes by +3.38 and −3.05 GPa, which is a bulk modulus of 161 GPa. Each 1% of volume changes a by 0.33% and c by 0.34%.", "The integral of the spin density's size, which is 0.52 μB per atom, changes by −1.13% when squeezed and by +1.08% when stretched, so d ln m/d ln V is 0.55."]}, "run_times": {"this_property": ["r²SCAN relaxation in a fixed cell, 7 runs (16 atoms, 392 k-points, spin-polarised): from 32 s (1 step) to 3.3 min (3 steps) on 16 vCPUs (Intel Xeon), summing to 7.7 min."]}}